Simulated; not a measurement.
{"formula": "NiTeSe3", "space_group": "C2/m", "property": "plasma frequency and Fermi velocity", "method": {"name": "r²SCAN", "program": "The DFT code and BoltzTraP2 26.3.1", "known_error": "In our tests on 28 metals, its plasma frequencies missed the measured ones by 13% in the median and were mostly too high, most of all in the magnets Fe and FeSn, at 1.7 and 2.6 times the measured."}, "notes": ["BoltzTraP2 interpolated the bands from 713 irreducible k-points. The sums over the Fermi surface are at 300 K, without spin–orbit coupling. The plasma frequency is Drude's, unscreened. All electrons are taken to have one mean free path λ, which isn't calculated. Correlations that make electrons heavier are left out."], "structure": {"cell": {"a": 16.725, "b": 4.032, "c": 7.192, "beta": 97.56}, "sites": [["Ni", "4i", 0.1701, 0, 0.3882], ["Te", "4i", 0.4266, 0, 0.1281], ["Se", "4i", 0.0297, 0, 0.354], ["Se", "4i", 0.1652, 0, 0.0574], ["Se", "4i", 0.3119, 0, 0.4462]], "relaxed_in": "r²SCAN", "starting_structure": "a calculated one from the Alexandria database"}, "values": {"plasma_frequency_eV": 2.48, "rms_fermi_velocity_1e5_m_per_s": 3.64, "resistivity_times_mean_free_path_1e-16_ohm_m2": 31.0, "lowest_plasma_frequency_eV": 2.16, "highest_plasma_frequency_eV": 2.99, "resistivity_times_mean_free_path_along_best_axis_1e-16_ohm_m2": 22.9, "resistivity_times_mean_free_path_along_worst_axis_1e-16_ohm_m2": 39.1}, "ground_state": {"method": "r²SCAN", "program": "dft", "energy_above_hull_meV_per_atom": 129, "magnetic_order": "none"}, "notes_on_the_results": {"notes": ["The plasma frequency is 2.99 eV at 13° from a, 2.20 at 13° from the normal to the ab plane and 2.16 along b, with a root mean square of 2.48. On their own k-mesh, these sums have 0.43 states per eV and atom at the Fermi level.", "The resistivity times λ is 22.9 × 10⁻¹⁶ Ω m² at 7° from a, 36.4 at 7° from the normal to the ab plane and 39.1 along b, with a harmonic mean of 31.0."]}, "run_times": {"this_property": ["r²SCAN single point with band energies, 5 runs (10 atoms, 200 k-points): from 14 s (bands at 104 k-points) to 30 s (bands at 713 k-points) on 16 vCPUs, summing to 96 s.", "BoltzTraP2, band interpolation and Boltzmann transport, 3 runs (10 atoms, 6 bands): from 3 s (104 irreducible k-points) to 4 s (713 irreducible k-points) on 4 vCPUs (Intel Xeon), summing to 10 s.", "Together these used 26 vCPU-minutes."]}}